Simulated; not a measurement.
{"formula": "Pd6ZnSb2", "space_group": "P-62m", "property": "orbital make-up of the electronic states", "method": {"name": "r²SCAN, with Löwdin's projections of the states", "program": "our DFT code", "known_error": "In our tests on 61 crystals, our DFT code and VASP agreed within 0.05 eV on a centre and 1 point on a share nine times in ten, but another choice of orbitals often changes a share by 10 to 60% of itself, and typically moves a centre by 0.1 eV, or by 0.3 for an early metal's d and 0.7 for a metal's p."}, "notes": ["Our DFT code projects the states on free atoms' orbitals, made orthogonal by Löwdin's method, and our own script averages over energy, so counts and shares are approximate.", "A shell's centre is the mean energy of the middle 80% of its filled states, over all its element's atoms, and its marks are the means around their 10% and 90% points. Its count includes its share of the bonds, so a formally empty shell has one too.", "In our tests against measurement (in arXiv:1505.05245 and arXiv:2007.11150), r²SCAN put the d states of Zn and Cd 1.6 to 3.2 eV too high.", "Energies are from the Fermi level, and states are counted down to −12 eV, or −17 for Zn 3d, Sb 5s and Sb 5p. A shell may have gaps between its marks, so its centre is a mean and needn't be a level. Weight in a distant band can pull a mark far out, and the centre too.", "Densities of states are of both spins, and are converged to about 5%, except beside narrow peaks and in dips. Those at the Fermi level are averaged over about 0.1 eV, so beside a steep edge they take in its tail.", "The rest of the states lies in shells that aren't named, such as most elements' outer s, or in no orbital, as between the atoms. Most metals' empty p shells aren't projected on, so their neighbours' counts and shares take in part of that weight.", "These states are calculated without spin–orbit coupling, which would split Sb 5p."], "values": {"filled_shells": {"Pd 4d": {"electrons_per_atom": 9.4, "centre_eV": -2.89, "lower_mark_eV": -4.9, "upper_mark_eV": -1.4}, "Zn 3d": {"electrons_per_atom": 10.0, "centre_eV": -6.9, "lower_mark_eV": -7.0, "upper_mark_eV": -6.0}, "Sb 5s": {"electrons_per_atom": 1.6, "centre_eV": -10.17, "lower_mark_eV": -11.6, "upper_mark_eV": -2.8}, "Sb 5p": {"electrons_per_atom": 3.2, "centre_eV": -4.36, "lower_mark_eV": -6.3, "upper_mark_eV": -0.7}}, "states_at_the_fermi_level_per_eV_per_atom": 0.3, "mean_states_per_eV_per_atom_in_ranges_from_the_fermi_level": {"−1.5 to 0 eV": 0.65, "−0.3 to 0 eV": 0.37, "0 to 0.3 eV": 0.26, "0 to 1.5 eV": 0.26}, "shares_at_the_fermi_level_percent": {"Pd 4d": 43, "Sb 5p": 30, "Sb 5s": 5, "the rest": 22}, "states_at_the_fermi_level_per_eV_per_atom_of_its_element": {"Pd 4d": 0.19, "Zn 3d": 0.005, "Sb 5s": 0.071, "Sb 5p": 0.41}}, "structure": {"cell": {"a": 7.036, "c": 3.449}, "sites": [["Pd", "3f", 0.3824, 0, 0], ["Pd", "3g", 0.7352, 0, 0.5], ["Zn", "1a", 0, 0, 0], ["Sb", "2d", "1/3", "2/3", 0.5]], "relaxed_in": "r²SCAN", "starting_structure": "a calculated one from the Alexandria database"}, "ground_state": {"method": "r²SCAN", "program": "our DFT code", "energy_above_hull_meV_per_atom": 25, "magnetic_order": "none"}, "notes_on_the_results": {"notes": ["Within 1.5 eV of the Fermi level the density of states, per eV and atom and averaged over about 0.1 eV, is highest (1.77) at the lower end of that range. Within 1.5 eV of the Fermi level it is lowest (0.19) at +0.55 eV."]}, "run_times": {"this_property": ["Our DFT code, r²SCAN single point with density of states (9 atoms, 360 k-points, 2,299-point k-mesh for the density of states): 24 s on 16 vCPUs (AMD EPYC)."]}}